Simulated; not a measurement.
{"formula": "InSiTe3", "space_group": "P-31m", "property": "band gap under pressure", "method": {"name": "r²SCAN+rVV10, from cells of slightly less and more volume with the shape and atoms relaxed, at 0 K", "program": "dft", "known_error": "In our tests of r²SCAN on nine mostly stiff crystals without moments, the gap's dE/d ln V was on average 1.0 eV from the measured one and its dE/dP 7 meV per GPa, though a soft crystal's error per GPa can be many times that."}, "notes": ["Its molecules, chains or layers are only weakly bound to one another, so the modulus, and any slope per GPa, is rough.", "The slopes leave out spin–orbit coupling, which can change them.", "The remaining notes are on the crystal's structure and ground state.", "Without spin–orbit coupling, a narrow gap in r²SCAN+rVV10 of a compound of Sb, Te, Hg or Tl can be too wide as well as too narrow.", "With spin–orbit coupling a gap in r²SCAN+rVV10 is usually too narrow, so it needn't be nearer the real one than the gap without."], "caution": "Some of these results are doubtful; see the notes after them.", "structure": {"cell": {"a": 7.077, "c": 7.213}, "sites": [["In", "2c", "1/3", "2/3", 0], ["Si", "2e", 0, 0, 0.1602], ["Te", "6k", 0.3388, 0, 0.2626]], "relaxed_in": "r²SCAN+rVV10", "starting_structure": "a calculated one from the Materials Project"}, "values": {"gap_slope_with_pressure_meV_per_GPa": -106, "gap_slope_with_log_volume_eV": 2.44, "least_direct_gap_slope_with_log_volume_eV": 0.49, "hydrostatic_bulk_modulus_GPa": 23.1}, "ground_state": {"method": "r²SCAN+rVV10", "program": "dft", "energy_above_hull_meV_per_atom": 0, "band_gap_eV": 0.65, "band_gap_with_spin_orbit_eV": 0.54, "magnetic_order": "none"}, "notes_on_the_results": {"notes": ["With 2% less and more volume (steps of 0.02 in ln V), and the shape and atoms relaxed, the pressure changes by +0.51 and −0.41 GPa, which is a bulk modulus of 23.1 GPa. Each 1% of volume changes a by 0.14% and c by 0.71%.", "The r²SCAN+rVV10 gap changes by −50 meV when squeezed and by +48 meV when stretched, so dE/d ln V is 2.44 eV and dE/dP is −105.6 meV per GPa.", "The least direct gap changes by −8 meV when squeezed and by +11 meV when stretched, so its dE/d ln V is 0.49 eV and its dE/dP is −21.3 meV per GPa.", "A slope of under 1 eV in the volume is within the method's error, so even its sign is unsure."]}, "run_times": {"this_property": ["r²SCAN+rVV10 relaxation in a fixed cell, 5 runs (10 atoms, 150 k-points): from 6 s (1 step) to 33 s (5 steps) on 16 vCPUs (AMD EPYC), summing to 98 s.", "r²SCAN+rVV10 single point with band energies, 3 runs (10 atoms, 81 k-points): from 9 s (bands at 16 k-points) to 9 s (bands at 18 k-points) on 4 vCPUs (AMD EPYC), summing to 27 s.", "Together these used 28 vCPU-minutes."]}}